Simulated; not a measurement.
{"formula": "CuNiF2", "space_group": "R-3m", "property": "plasma frequency and Fermi velocity", "method": {"name": "r²SCAN+U+rVV10 (U = 2.4 eV on Ni)", "program": "The DFT code and BoltzTraP2 26.3.1", "known_error": "In our tests on 28 metals, its plasma frequencies missed the measured ones by 13% in the median and were mostly too high, most of all in the magnets Fe and FeSn, at 1.7 and 2.6 times the measured."}, "notes": ["BoltzTraP2 interpolated the bands from 3000 irreducible k-points. The sums over the Fermi surface are at 300 K, without spin–orbit coupling. The plasma frequency is Drude's, unscreened. All electrons are taken to have one mean free path λ, which isn't calculated. Correlations that make electrons heavier are left out.", "These figures depend on the U, and this method can leave a real Mott insulator metallic.", "These are the figures of the magnetic order that is given, and can change much with that order.", "The remaining notes are on the crystal's structure and ground state.", "r²SCAN+U+rVV10 can choose the wrong magnetic order, or give one to a crystal that really has none."], "caution": "Some of these results are doubtful; see the notes after them.", "values": {"plasma_frequency_eV": 3.8, "rms_fermi_velocity_1e5_m_per_s": 9.42, "resistivity_times_mean_free_path_1e-16_ohm_m2": 31.9, "lowest_plasma_frequency_eV": 0.16, "highest_plasma_frequency_eV": 4.66, "resistivity_times_mean_free_path_along_best_axis_1e-16_ohm_m2": 21.3, "resistivity_times_mean_free_path_along_worst_axis_1e-16_ohm_m2": null, "spin_polarisation_of_current_percent": 2}, "structure": {"cell": {"a": 2.858, "c": 23.478}, "sites": [["Cu", "3a", 0, 0, 0], ["Ni", "3b", 0, 0, 0.5], ["F", "6c", 0, 0, 0.1203]], "relaxed_in": "r²SCAN+U+rVV10 (U = 2.4 eV on Ni)", "starting_structure": "a calculated one from the Alexandria database"}, "ground_state": {"method": "r²SCAN+U+rVV10", "program": "dft", "energy_above_hull_meV_per_atom": 529, "magnetic_order": "ferromagnetic", "kind_of_order_is_decided_in_this_method": false}, "notes_on_the_results": {"notes": ["The plasma frequency is 4.66 eV in the ab plane and 0.16 along c, with a root mean square of 3.80.", "The resistivity times λ is 21.3 × 10⁻¹⁶ Ω m² in the ab plane and 19000 along c, with a harmonic mean of 31.9. A product of over 999 isn't given as a value, since it is only rough, and the k-mesh's noise can make it far too low.", "The mean plasma frequency is 2.72 eV for the majority spin and 2.66 eV for the minority spin, which add in squares. In these sums the two spins have 0.04 and 0.04 states per eV and atom, with root-mean-square velocities of 9.65 and 9.20 × 10⁵ m/s. With one relaxation time, the current's spin polarisation is 2%, in favour of the majority spin.", "A plasma frequency under 0.2 eV may be mostly the k-mesh's noise.", "The remaining notes are on the crystal's structure and ground state.", "The magnetic order is undecided, since the lowest states are too close to rank with confidence.", "The crystal comes out as a metal with its U, which suits insulators: a U favours moments, and an order of charges or orbitals that would open a gap can be missed."]}, "run_times": {"this_property": ["r²SCAN+U+rVV10 single point with band energies, 8 runs (4 atoms, 6,272 k-points, spin-polarised): from 19 s (bands at 1,064 k-points) to 35 s (bands at 320 k-points) on 16 vCPUs (Intel Xeon), summing to 3.2 min.", "BoltzTraP2, band interpolation and Boltzmann transport, 4 runs (4 atoms): from 6 s (2 bands, 140 irreducible k-points) to 56 s (3 bands, 3,000 irreducible k-points) on 4 vCPUs (Intel Xeon), summing to 79 s.", "Together these used 56 vCPU-minutes."]}}